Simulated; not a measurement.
{"property": "core-level binding energies and their shifts (XPS)", "surface": "bare NiSi(010), in the setting Pnma, whose b is the shortest axis", "species": "MoF6 (molybdenum hexafluoride), adsorbed whole. 2 of its F are each bonded to 1 Si of the surface; 1 of its F is bonded to 1 Ni of the surface.", "structure_from": "r²SCAN+rVV10 in our DFT code relaxed it, after a search with a learned potential. It's the lowest structure found in which the adsorbate stays whole, but the search also met a lower product of a reaction. In that functional it lies at -3.55 eV from the clean slab and the free adsorbate.", "series": ["Core levels after adsorption of compounds of Mo on bare NiSi(010), in the setting Pnma, whose b is the shortest axis, changing the ligands", "Core levels after adsorption of the compounds MF6 on bare NiSi(010), in the setting Pnma, whose b is the shortest axis, changing the central atom M", "Core levels after adsorption of MoF6 on bare silicides and aluminides, changing the compound"], "slab": "The slab was cut from the bulk crystal, with 5 atomic layers. The lowest 2 are held at the bulk's places. Here its cell has 40 Ni, 40 Si, Mo and 6 F in all, on 1.13 nm², which makes 0.89 of the added species per nm². This five-layer slab takes a (1×2) distortion of up to 0.5 Å, which is calculated and not a measured one, and an adsorbate can change it. The clean face is metastable, as a rearranged form of a slab of 80 atoms lies about 0.1 eV lower in r²SCAN+rVV10.", "definition": "A binding energy is the energy that takes one electron out of that atom's core shell, with the other electrons relaxed and the nuclei held, as in the main line of an X-ray photoelectron spectrum (XPS). It counts from the Fermi level. For a shift from a gas, the clean face's work function is added. A shift is this line less the other, so that a positive one is a higher binding energy. Its initial-state part is the change in the depth of the shell's Kohn–Sham level without a hole, and its final-state part is the rest, which is negative where the hole is better screened. Satellites, multiplets and vibrations are left out.", "method": "Plane-wave PAW DFT in VASP 6.6.1, in r²SCAN, RPBE and PBEsol, all on that one structure, with a cutoff of 450 eV, real-space projectors, Gaussian smearing of 0.15 eV, a shifted 3×3 mesh, and the Coulomb kernel cut off across the vacuum. The PAW files are Ni, Si_GW, Mo_sv and F. Each energy is the difference of two self-consistent total energies, with and without the hole (ΔSCF). The hole is spherical and has no spin, and the rest of the core is frozen. The runs are spin-polarised, with a free moment. The electron goes to the Fermi level. Our own classical correction, for a charge and its mirror image with the calculated dipole, takes out the repulsion of the hole's periodic images. Charges are Bader's, from critic2, and count the hole's own. They're only a rough guide to a shift, since a hole makes its atom's basin swell, and the border between two atoms of one element moves easily. So a species' gain of Bader electrons overstates what the hole draws from the slab, most of all where its atom is bonded to the surface. A bond here is a distance within about 0.4 Å of the sum of two covalent radii.", "scale": "The calculation gives only differences, so each functional is made to match one measured line of each element, which no shift depends on: Mo 3d5/2 at 227.9 eV from the Fermi level in molybdenum (as given by the X-Ray Data Booklet); F 1s at 694.31 eV in HF gas (as given by Beach, 1985); Ni 2p3/2 at 852.8 eV from the Fermi level in NiAl (as given by Hsu et al., 1988); Si 2p3/2 at 107.1 eV in SiH4 gas (our estimate from the 107.3 eV that Ozaki et al., 2016 give for Si 2p, which we take for the doublet's centre).", "known_errors": "Our lab check was on faces of metals, clean and with atoms or small molecules. r²SCAN missed 19 measured shifts of the substrate's own top atoms by 0.07 eV on average, or 20% of their mean size (RPBE by 0.06 eV and PBEsol by 0.06 eV), and by 0.1 at most, and had the right sign in 15 of the 15 of 0.2 eV or more. It missed 34 binding energies by 0.20 eV on average, or 0.05% (RPBE by 0.26 eV and PBEsol by 0.27 eV), and by 0.7 at most. In a change of those from one species or surface to another it missed by 0.29 eV, or 23% of the changes' mean size. That met our own marks. It had no case like this one, with such a species on this sort of substrate, so these values' errors may be larger. A transition metal's own line in a compound is less sure: r²SCAN missed 6 measured shifts of Ti, Cr, Fe and Co between gases by 0.45 eV on average, or 18% (HSE06 by 0.30 eV). The scale of Mo and Ni is set in a metallic crystal, and carries over to other materials less well. On such scales r²SCAN's binding energies of gases were off from measurements by -0.1 to +0.1 eV for Sn, -1.2 to -0.3 eV for Ti, -1.1 to -0.3 eV for Cr, +0.3 to +0.4 eV for Fe and +0.2 to +0.9 eV for Co (at most 0.3%), and no other element was tested. A distance between such a line and another element's has that error too, and shifts between like compounds should be surer. On the molecules by which we chose the PAW files, r²SCAN's shifts differed on average from those of all-electron PySCF, whose whole core relaxes, by 0.17 eV for Mo (3%; 4 molecules; 0.04 eV in the final-state part alone), 0.03 eV for F (3%; 8 molecules; 0.01 eV in the final-state part alone), 0.08 eV for Ni (8%; 3 molecules; 0.23 eV in the final-state part alone) and 0.18 eV for Si (7%; 6 molecules; 0.11 eV in the final-state part alone). In tests on Al, Cu or Ru, a line moved by 0.02 eV on average and 0.07 at most with the holes twice as far apart, at the same coverage (6 holes, in PBEsol); by 0.01 eV on average and 0.02 at most with a finer k-mesh (6 holes, in PBEsol); by 0.04 eV on average and 0.14 at most with a cutoff of 600 eV and exact projectors (6 holes, in r²SCAN). At the top of a tall species the holes' distance moved one by 0.11 eV. No thicker slab of a metal was tested. No shift of a surface species from a free molecule was checked against measurements, and such a one also has the error of the face's vacuum level. The lines are for this coverage, and include the field of the species in the other cells. In three PBEsol tests outside metals, a quarter of the coverage moved a line by 0.14 to 0.37 eV, or 14 to 27% of the species' change to the vacuum level. A line also depends on its structure: bonds 0.02 Å shorter moved one molecule's Hf 4f by 0.22 eV.", "doubts_on_the_structure": ["It counts as whole, but has 2 Mo–F bonds stretched by over 18%, and so has gone part of the way to a reaction."], "substrate": {"about": "Its own lines are of a hole in a supercell of 96 atoms of the bulk crystal, at the slab's calculated lattice. The scales' crystals have lattices of their own, so even a pure metal's line can differ a little from the one that sets its scale.", "binding_energy_eV": {"Ni 2p3/2": {"r²SCAN": 853.74, "RPBE": 853.68, "PBEsol": 853.66}, "Si 2p3/2": {"r²SCAN": 99.57, "RPBE": 99.68, "PBEsol": 99.77}}, "clean_face's_work_function_eV": {"r²SCAN": 4.72, "RPBE": 4.54, "PBEsol": 4.73}, "work_function_with_the_species_in_r²SCAN_eV": 5.79}, "lines": [{"line": "Mo 3d5/2", "atom": "Mo1", "which_is": "Mo in MoF6, bonded to 6 F", "atoms_like_it_with_itself": 1, "bond_lengths_ang": {"F": [1.86, 1.86, 1.86, 1.95, 2.23, 2.24]}, "height_over_the_clean_face's_outermost_heavy_atom_ang": 3.0, "doubt": "The atom has a moment, so its measured line is split by the hole's spin, and this is only about the mean of those parts.", "binding_energy_eV": {"r²SCAN": 229.62, "RPBE": 229.68, "PBEsol": 229.73}, "shifts": [{"from": "free MoF6's Mo bonded to 6 F", "eV": {"r²SCAN": -9.33, "RPBE": -8.7, "PBEsol": -8.45}, "initial-state_part_in_r²SCAN_eV": -5.14, "final-state_part_in_r²SCAN_eV": -4.19}], "in_r²SCAN": {"bader_charge_without_and_with_the_hole_e": [2.48, 2.25], "species'_gain_of_bader_electrons_with_the_hole": 1.06, "moment_without_and_with_the_hole_muB": [1.62, 2.35], "correction_for_the_hole's_images_already_included_eV": 0.0}}, {"line": "F 1s", "atom": "F2", "which_is": "F in MoF6, bonded to Mo, and to Si of the surface", "atoms_like_it_with_itself": 2, "bond_lengths_ang": {"Mo": [2.24], "surface Si": [1.67]}, "height_over_the_clean_face's_outermost_heavy_atom_ang": 1.6, "binding_energy_eV": {"r²SCAN": 685.99, "RPBE": 685.87, "PBEsol": 686.0}, "shifts": [{"from": "free MoF6's F bonded to Mo", "eV": {"r²SCAN": -2.43, "RPBE": -2.48, "PBEsol": -2.36}, "initial-state_part_in_r²SCAN_eV": -0.58, "final-state_part_in_r²SCAN_eV": -1.85}], "in_r²SCAN": {"bader_charge_without_and_with_the_hole_e": [-0.87, -0.11], "species'_gain_of_bader_electrons_with_the_hole": 0.35, "correction_for_the_hole's_images_already_included_eV": -0.01}}, {"line": "F 1s", "atom": "F3", "which_is": "F in MoF6, bonded to Mo, and to Ni of the surface", "atoms_like_it_with_itself": 1, "bond_lengths_ang": {"Mo": [1.95], "surface Ni": [2.13]}, "height_over_the_clean_face's_outermost_heavy_atom_ang": 1.9, "binding_energy_eV": {"r²SCAN": 684.32, "RPBE": 684.29, "PBEsol": 684.45}, "shifts": [{"from": "free MoF6's F bonded to Mo", "eV": {"r²SCAN": -4.11, "RPBE": -4.06, "PBEsol": -3.92}, "initial-state_part_in_r²SCAN_eV": -1.73, "final-state_part_in_r²SCAN_eV": -2.38}], "in_r²SCAN": {"bader_charge_without_and_with_the_hole_e": [-0.7, -0.03], "species'_gain_of_bader_electrons_with_the_hole": 0.6, "correction_for_the_hole's_images_already_included_eV": 0.0}}, {"line": "F 1s", "atom": "F4", "which_is": "F in MoF6, bonded to Mo", "atoms_like_it_with_itself": 2, "bond_lengths_ang": {"Mo": [1.86]}, "height_over_the_clean_face's_outermost_heavy_atom_ang": 4.3, "doubt": "The hole draws much of an electron from the slab, although it lies over 4 Å above the surface. That state may be weak in a spectrum, whose main line would then lie higher.", "binding_energy_eV": {"r²SCAN": 683.84, "RPBE": 683.99, "PBEsol": 684.1}, "shifts": [{"from": "free MoF6's F bonded to Mo", "eV": {"r²SCAN": -4.58, "RPBE": -4.35, "PBEsol": -4.26}, "initial-state_part_in_r²SCAN_eV": -2.46, "final-state_part_in_r²SCAN_eV": -2.12}], "in_r²SCAN": {"bader_charge_without_and_with_the_hole_e": [-0.6, 0.03], "species'_gain_of_bader_electrons_with_the_hole": 0.74, "range_of_the_like_atoms'_initial-state_shifts_from_this_one_eV": [0.0, 0.05], "correction_for_the_hole's_images_already_included_eV": -0.11}}, {"line": "F 1s", "atom": "F5", "which_is": "F in MoF6, bonded to Mo", "atoms_like_it_with_itself": 1, "bond_lengths_ang": {"Mo": [1.86]}, "height_over_the_clean_face's_outermost_heavy_atom_ang": 3.0, "binding_energy_eV": {"r²SCAN": 684.0, "RPBE": 684.09, "PBEsol": 684.22}, "shifts": [{"from": "free MoF6's F bonded to Mo", "eV": {"r²SCAN": -4.42, "RPBE": -4.25, "PBEsol": -4.15}, "initial-state_part_in_r²SCAN_eV": -2.04, "final-state_part_in_r²SCAN_eV": -2.38}], "in_r²SCAN": {"bader_charge_without_and_with_the_hole_e": [-0.62, 0.02], "species'_gain_of_bader_electrons_with_the_hole": 0.74, "correction_for_the_hole's_images_already_included_eV": -0.01}}, {"line": "Ni 2p3/2", "atom": "Ni6", "which_is": "surface Ni bonded to 4 Si, and to F of the species", "atoms_like_it_with_itself": 1, "bond_lengths_ang": {"Si": [2.23, 2.24, 2.28, 2.37], "species F": [2.13]}, "height_over_the_clean_face's_outermost_heavy_atom_ang": 0.1, "binding_energy_eV": {"r²SCAN": 852.76, "RPBE": 852.72, "PBEsol": 852.73}, "shifts": [{"from": "the substrate's own line", "eV": {"r²SCAN": -0.98, "RPBE": -0.96, "PBEsol": -0.94}, "initial-state_part_in_r²SCAN_eV": -0.92, "final-state_part_in_r²SCAN_eV": -0.06}], "in_r²SCAN": {"bader_charge_without_and_with_the_hole_e": [-0.3, 0.07], "correction_for_the_hole's_images_already_included_eV": 0.0}}, {"line": "Si 2p3/2", "atom": "Si7", "which_is": "surface Si bonded to 4 Ni and Si, and to F of the species", "atoms_like_it_with_itself": 2, "bond_lengths_ang": {"Ni": [2.25, 2.36, 2.39, 2.39], "Si": [2.49], "species F": [1.67]}, "height_over_the_clean_face's_outermost_heavy_atom_ang": 0.1, "binding_energy_eV": {"r²SCAN": 100.19, "RPBE": 100.24, "PBEsol": 100.34}, "shifts": [{"from": "the substrate's own line", "eV": {"r²SCAN": 0.62, "RPBE": 0.56, "PBEsol": 0.57}, "initial-state_part_in_r²SCAN_eV": 0.4, "final-state_part_in_r²SCAN_eV": 0.22}], "in_r²SCAN": {"bader_charge_without_and_with_the_hole_e": [0.95, 0.3], "correction_for_the_hole's_images_already_included_eV": 0.0}}], "agreement_of_the_functionals": {"shifts_whose_sign_they_agree_on": 7, "shifts_whose_sign_they_disagree_on": 0, "their_mean_span": "0.27 eV, or 7% of the shifts' mean size"}, "clean_face's_top_atoms'_binding_energies_in_r²SCAN_eV": ["Si bonded to 4 Ni and Si, 0.0 Å deep: 98.99", "Ni bonded to 4 Si, 0.0 Å deep: 852.90", "Si bonded to 5 Ni, 0.0 Å deep: 99.49", "Ni bonded to 5 Si, 0.1 Å deep: 852.82", "Ni bonded to 6 Si, 1.4 Å deep: 853.49", "Si bonded to 6 Ni and Si, 1.7 Å deep: 99.35", "Ni bonded to 6 Si, 2.0 Å deep: 853.55"], "structure": {"about": "In Å, with z along the outward normal. The atoms with lines are numbered, and the rest of the species and the slab's nearest atoms follow.", "cell_ang": [[10.179, 0.0, 0.0], [0.0, 11.095, 0.0], [0.0, 0.0, 21.0]], "atoms": ["Mo1 0.00 0.00 0.00", "F2 -1.71 -0.39 -1.40", "F3 0.72 -1.44 -1.09", "F4 -0.89 -1.04 1.25", "F5 -0.92 1.62 -0.03", "Ni6 1.38 -2.35 -2.90", "Si7 -1.98 -0.90 -2.97", "F 1.47 0.27 1.11", "F 1.12 1.18 -1.53", "Si 0.61 1.83 -2.99", "Si 2.35 -3.28 -4.68", "Si 3.11 -0.95 -3.16", "Ni -3.66 -2.39 -3.04", "Si -0.05 -1.46 -4.44", "Ni -3.53 0.19 -4.36", "Si 0.67 -4.60 -3.09", "Ni -0.98 0.75 -4.39", "Ni -1.12 -3.12 -3.19", "Ni 4.03 -3.09 -3.18", "Ni 1.54 0.19 -4.50", "Si -2.70 -3.32 -4.77", "Si -1.93 -0.33 -6.22", "Ni 1.45 4.05 -3.17", "Ni 1.47 -1.86 -6.28", "Ni -1.11 3.29 -3.02", "Si 2.47 2.40 -4.46", "Si -5.10 -1.46 -4.48"]}, "run_times": ["the ground state of a slab in VASP, in PBEsol and then RPBE and then r²SCAN (87 atoms): 3,526 s on 16 vCPUs (AMD EPYC).", "a core hole of a slab in VASP, in PBEsol and then RPBE and then r²SCAN, 7 runs (87 atoms): 2,462 to 6,011 s each on 16 vCPUs (AMD EPYC, Intel Xeon)."]}